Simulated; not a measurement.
{"formula": "Th(NO3)2(OH)2·2H2O", "space_group": "C2/c", "property": "Seebeck coefficient against doping and temperature", "of": {"carriers": "holes"}, "method": {"name": "Boltzmann equation at a constant relaxation time, on HSE06's bands with spin–orbit coupling", "program": "The DFT code and BoltzTraP2 26.3.1", "known_error": "In our only tests with gaps over 1 eV in r²SCAN, on three oxides and TiCoSb, whose gaps reach 2.2 eV, it fell short of all 14 measured coefficients, typically by a third. Our tests had bands that were fitted to HSE06's levels at fewer k-points."}, "notes": ["Each mass is that of one parabolic band with as many holes and the same conductivity or Seebeck coefficient.", "The values without an axis are for grains of all orientations side by side. In so low a symmetry the axes are the conductivity's principal ones, which are found anew at each doping and temperature.", "While one sign of carrier conducts, the coefficient depends on how the relaxation time changes with energy, and not on its length. The second set of values has scattering in proportion to the density of states, which in doped crystals missed measurements by more, nearly always falling short, and sometimes had the wrong sign.", "Doping only moves the Fermi level in the static crystal's bands, which is crude at 10²¹ per cm³. Phonon drag and polarons are left out, and whether the crystal can be so doped or so heated isn't calculated.", "The remaining notes are on the crystal's structure and ground state.", "The gap in r²SCAN+rVV10 is typically 20 to 30% too narrow, by our tests."], "caution": "Some of these results are doubtful; see the notes after them.", "values": {"net_doping_per_cm3": [1e+18, 1e+19, 1e+20, 1e+21], "seebeck_coefficient_microvolt_per_K": {"300 K": [792, 594, 395, 191], "600 K": [821, 623, 424, 223], "900 K": [848, 650, 451, 252]}, "seebeck_coefficient_with_scattering_by_density_of_states_microvolt_per_K": {"300 K": [809, 610, 411, 206], "600 K": [829, 631, 432, 230], "900 K": [852, 653, 455, 254]}, "seebeck_coefficient_by_axis_microvolt_per_K": {"best conducting": {"300 K": [794, 595, 396, 190], "600 K": [817, 619, 420, 218], "900 K": [842, 643, 445, 245]}, "second": {"300 K": [781, 582, 383, 179], "600 K": [817, 619, 420, 220], "900 K": [852, 653, 455, 256]}, "third": {"300 K": [807, 609, 410, 209], "600 K": [840, 642, 443, 242], "900 K": [863, 665, 466, 266]}}, "conductivity_over_relaxation_time_1e18_per_ohm_m_s": {"300 K": [0.0013, 0.013, 0.13, 1.2], "600 K": [0.0009, 0.009, 0.09, 0.85], "900 K": [0.00069, 0.0069, 0.068, 0.65]}, "conductivity_over_relaxation_time_by_axis_1e18_per_ohm_m_s": {"best conducting": {"300 K": [0.0023, 0.023, 0.23, 2.2], "600 K": [0.0016, 0.016, 0.16, 1.5], "900 K": [0.0012, 0.012, 0.12, 1.1]}, "second": {"300 K": [0.00094, 0.0094, 0.093, 0.86], "600 K": [0.00063, 0.0063, 0.062, 0.58], "900 K": [0.00048, 0.0048, 0.047, 0.45]}, "third": {"300 K": [0.00059, 0.0059, 0.059, 0.57], "600 K": [0.00048, 0.0048, 0.048, 0.47], "900 K": [0.0004, 0.004, 0.04, 0.39]}}, "fermi_level_below_the_valence_band_top_eV": {"300 K": [-0.2, -0.14, -0.08, -0.01], "600 K": [-0.43, -0.31, -0.19, -0.06], "900 K": [-0.67, -0.49, -0.31, -0.13]}, "conductivity_mass_in_electron_masses": {"300 K": [22, 22, 22, 23], "600 K": [31, 31, 31, 33], "900 K": [41, 41, 41, 43]}, "seebeck_mass_in_electron_masses": {"300 K": [10, 10, 10, 8.8], "600 K": [6.3, 6.3, 6.3, 5.8], "900 K": [5.2, 5.2, 5.2, 4.9]}, "highest_power_factor_over_relaxation_time_1e10_W_per_m_K2_s": {"300 K": 4.4, "600 K": 4.2, "900 K": 4.1}, "doping_at_that_power_factor_per_cm3": {"300 K": 1e+21, "600 K": 1e+21, "900 K": 1e+21}, "seebeck_coefficient_at_that_power_factor_microvolt_per_K": {"300 K": 194, "600 K": 223, "900 K": 252}, "gap_of_these_bands_eV": 5.52}, "structure": {"cell": {"a": 13.935, "b": 9.021, "c": 5.808, "beta": 102.33}, "sites": [["Th", "4e", 0, 0.1494, 0.25], ["N", "8f", 0.1689, 0.3697, 0.159], ["H", "8f", 0.0799, 0.3903, 0.6239], ["H", "8f", 0.1496, 0.0636, 0.9675], ["H", "8f", 0.1642, 0.274, 0.6594], ["O", "8f", 0.0784, 0.4013, 0.1364], ["O", "8f", 0.0862, 0.032, 0.9929], ["O", "8f", 0.0927, 0.2839, 0.6224], ["O", "8f", 0.1973, 0.247, 0.2516], ["O", "8f", 0.2245, 0.4569, 0.0914]], "relaxed_in": "r²SCAN+rVV10", "starting_structure": "a measured one from the Crystallography Open Database"}, "ground_state": {"method": "r²SCAN+rVV10", "program": "dft", "energy_above_hull_meV_per_atom": 0, "magnetic_order": "none"}, "notes_on_the_results": {"notes": ["The holes are so heavy that they may hop rather than move in bands, which the calculation assumes.", "HSE06's levels were calculated at every k-point. A rough fit to them, from r²SCAN's bands, served only to choose the first of those k-points.", "The bands have a gap of 5.52 eV, against a gap of 4.14 eV in r²SCAN with spin–orbit coupling. HSE06 places f bands only roughly, so these results would be unreliable if the narrow f bands of Th lay near a band edge, which this calculation doesn't tell.", "Within 0.3 eV of their top, the valence bands have maxima at Γ (one valley), at Γ (one valley, 0.03 eV lower), at a point near k = (0, 0.58, 0.5) (2 valleys, 0.09 eV lower), at a point near k = (0, 0.46, 0) (2 valleys, 0.14 eV lower) and further off at other points. Here k is in the reciprocal axes of the conventional cell. Valleys with a barrier of under 15 meV between them count as one. Where two bands cross, the interpolation can make the crossing look like a valley.", "The sums count the calculated bands' states within 1.2 eV of the band edges, with BoltzTraP2's limit on the Fermi function's argument (fd._FD_XMAX) set to 60. For the second set, our script finds the mean squared velocity at each energy in bins of 0.005 meV, on up to eight randomly shifted k-meshes.", "BoltzTraP2 interpolated the bands from 37 k-points that symmetry leaves distinct, and misses further points near the edges by about 2 meV. As a check, the sums were repeated with those further points in the interpolation, with other random shifts. That changes the given tables of Seebeck coefficients and conductivities by 3% or less, with a coefficient's size taken as at least 86 μV/K and at most 500.", "The highest power factor is sought among the dopings of 10¹⁷ to 10²¹ per cm³ that give the coefficient the carriers' own sign, and leave the Fermi level within 0.5 eV of the gap. At 600 and 900 K it is still rising at one of those limits."]}, "run_times": {"this_property": ["r²SCAN single point (38 atoms, 32 k-points): 16 s on 4 vCPUs (AMD EPYC).", "r²SCAN single point (38 atoms, 112 k-points): 15 s on 16 vCPUs (AMD EPYC).", "r²SCAN single point with band energies, 3 runs (38 atoms, 32 k-points): from 8 s (bands at 15 k-points) to 16 s (bands at 78 k-points) on 16 vCPUs (AMD EPYC), summing to 38 s.", "r²SCAN+SOC single point with band energies, 4 runs (38 atoms, 32 k-points): from 20 s (bands at 6 k-points) to 38 s (bands at 13 k-points) on 16 vCPUs (Intel Xeon), summing to 2.1 min.", "Gaussian-process model of a hybrid's correction to the bands, 3 runs: 1 s each on 4 vCPUs (Intel Xeon), summing to 3 s.", "HSE06+SOC single point with band energies, 3 runs (38 atoms, 12 k-points, light settings): from 1.9 min to 3.1 min (both of those: bands at 9 k-points) on 32 vCPUs (Intel Xeon), summing to 7.9 min.", "HSE06+SOC single point with band energies, 2 runs (38 atoms, 12 k-points, bands at 41 k-points, light settings): 14 to 15 min each on 32 vCPUs (Intel Xeon).", "BoltzTraP2, band interpolation and Boltzmann transport, 2 runs (38 atoms, 19 bands): 35 s (77 irreducible k-points) and 36 s (37 irreducible k-points) on 4 vCPUs (AMD EPYC).", "BoltzTraP2, band interpolation and search for valleys (38 atoms, 19 bands, 37 irreducible k-points): 3 s on 4 vCPUs (AMD EPYC).", "Together these used 20 vCPU-hours."]}}